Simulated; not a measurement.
{"formula": "V3CrRu4", "space_group": "Pmmm", "property": "Bader charges", "method": {"name": "r²SCAN, with Bader's analysis of the density", "program": "our DFT code", "known_error": "In our tests on over 100 crystals, our DFT code's and VASP's mean charges of an element differed by 0.01 e in the median, and by about 0.3 e at most, in perchlorates, where our DFT code's match a calculation with all the electrons."}, "notes": ["A Bader charge is not an oxidation state: in a salt it's usually smaller, and in an alloy it also counts how the atoms share the space.", "Our own script averages the atoms' charges, and gives any maximum of the density on a bond between two like atoms of a non-metal or metalloid to those atoms.", "Electrons between the atoms, as in an electride, count as an atom's unless the density has a maximum there.", "The remaining notes are on the crystal's structure and ground state.", "r²SCAN puts the magnetic metals Cr, Fe and Co too low in energy beside many of their compounds, so one that has been made can seem unstable, most of all where that element is among its competing phases.", "r²SCAN can give a metal moments that are too large, or that the real one lacks, and can choose the wrong order."], "values": {"mean_charges_e": {"V": 1.14, "Cr": 0.78, "Ru": -1.05}, "mean_basin_volumes_Å3": {"V": 9.2, "Cr": 10.1, "Ru": 17.4}}, "structure": {"cell": {"a": 3.01, "b": 4.243, "c": 8.417}, "sites": [["V", "1a", 0, 0, 0], ["V", "2r", 0, 0.5, 0.2573], ["Cr", "1c", 0, 0, 0.5], ["Ru", "1f", 0.5, 0.5, 0], ["Ru", "1h", 0.5, 0.5, 0.5], ["Ru", "2s", 0.5, 0, 0.2421]], "relaxed_in": "r²SCAN", "starting_structure": "a calculated one from the Alexandria database"}, "ground_state": {"method": "r²SCAN", "program": "our DFT code", "energy_above_hull_meV_per_atom": 43, "magnetic_order": "ferromagnetic"}, "run_times": {"this_property": ["Our DFT code, r²SCAN single point with Bader charges (8 atoms, 768 k-points, spin-polarised): 40 s on 16 vCPUs (AMD EPYC)."]}}